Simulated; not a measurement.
{"formula": "LaNiO3", "space_group": "R-3c", "property": "Bader charges", "method": {"name": "r²SCAN+U (U = 2.4 eV on Ni), with Bader's analysis of the density", "program": "our DFT code", "known_error": "In our tests on over 100 crystals, our DFT code's and VASP's mean charges of an element differed by 0.01 e in the median, and by about 0.3 e at most, in perchlorates, where our DFT code's match a calculation with all the electrons."}, "notes": ["A Bader charge is not an oxidation state: in a salt it's usually smaller, and in an alloy it also counts how the atoms share the space.", "Our own script averages the atoms' charges, and gives any maximum of the density on a bond between two like atoms of a non-metal or metalloid to those atoms.", "Electrons between the atoms, as in an electride, count as an atom's unless the density has a maximum there.", "The remaining notes are on the crystal's structure and ground state.", "r²SCAN+U can choose the wrong magnetic order, or give one to a crystal that really has none."], "caution": "The crystal's structure or ground state is in some doubt; see the notes after the results.", "structure": {"cell": {"a": 5.484, "c": 13.115}, "sites": [["La", "6a", 0, 0, 0.25], ["Ni", "6b", 0, 0, 0], ["O", "18e", 0.446, 0, 0.25]], "relaxed_in": "r²SCAN+U (U = 2.4 eV on Ni)", "starting_structure": "a measured one from the Crystallography Open Database"}, "values": {"mean_charges_e": {"La": 2.16, "Ni": 1.44, "O": -1.2}, "mean_basin_volumes_Å3": {"La": 17.0, "Ni": 7.2, "O": 10.9}}, "ground_state": {"method": "r²SCAN+U", "program": "our DFT code", "energy_above_hull_meV_per_atom": 0, "magnetic_order": "ferromagnetic"}, "notes_on_the_results": {"notes": ["The remaining notes are on the crystal's structure and ground state.", "The Ni ions lie on a symmetry axis and, by a rough count from the net moment, may have their d level partly filled, and no run started from a Jahn–Teller distortion that alternates from ion to ion. So r²SCAN+U could have missed a gap that needs such a distortion, or an order of the orbitals or charges.", "The crystal comes out as a metal with its U, which suits insulators: a U favours moments, and an order of charges or orbitals that would open a gap can be missed."]}, "run_times": {"this_property": ["Our DFT code, r²SCAN+U single point with Bader charges (10 atoms, 9×9×9 k-mesh, spin-polarised): 26 s on 16 vCPUs (Intel Xeon)."]}}